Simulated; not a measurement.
{"formula": "Cu2GeS3", "space_group": "Fdd2", "property": "orbital make-up of the electronic states", "method": {"name": "r²SCAN, with Löwdin's projections of the states", "program": "our DFT code", "known_error": "In our tests on 61 crystals, our DFT code and VASP agreed within 0.05 eV on a centre and 1 point on a share nine times in ten, but another choice of orbitals often changes a share by 10 to 60% of itself, and typically moves a centre by 0.1 eV, or by 0.3 for an early metal's d and 0.7 for a metal's p."}, "notes": ["Our DFT code projects the states on free atoms' orbitals, made orthogonal by Löwdin's method, and our own script averages over energy, so counts and shares are approximate.", "A shell's centre is the mean energy of the middle 80% of its filled states, over all its element's atoms, and its marks are the means around their 10% and 90% points. Its count includes its share of the bonds, so a formally empty shell has one too.", "Energies are from the valence-band top, and states are counted down to −12 eV, or −17 for Ge 4s, Ge 4p and S 3p. A shell may have gaps between its marks, so its centre is a mean and needn't be a level. Weight in a distant band can pull a mark far out, and the centre too.", "The shares of the highest filled and the lowest empty state are means over any states that are degenerate with them. Those within 0.3 eV can differ, since a flatter band nearby can outweigh that state.", "The rest of the states lies in shells that aren't named, such as most elements' outer s, or in no orbital, as between the atoms. At the lowest empty state it is so large that the named shells are a poor description. Most metals' empty p shells aren't projected on, so their neighbours' counts and shares take in part of that weight.", "The remaining notes are on the crystal's structure and ground state.", "r²SCAN puts Cu's and Ag's filled d levels too high, so such a compound's gap is typically 0.6 to 1.1 eV too narrow, and can close."], "values": {"filled_shells": {"Cu 3d": {"electrons_per_atom": 9.7, "centre_eV": -2.29, "lower_mark_eV": -4.4, "upper_mark_eV": -1.1}, "Ge 4s": {"electrons_per_atom": 1.3, "centre_eV": -10.95, "lower_mark_eV": -15.9, "upper_mark_eV": -5.1}, "Ge 4p": {"electrons_per_atom": 2.2, "centre_eV": null, "lower_mark_eV": null, "upper_mark_eV": -2.5}, "S 3p": {"electrons_per_atom": 4.7, "centre_eV": -4.69, "lower_mark_eV": -7.3, "upper_mark_eV": -1.2}}, "shares_within_0.3_eV_of_the_valence_band_top_percent": {"Cu 3d": 48, "S 3p": 45, "Ge 4p": 2, "Ge 4s": 1, "the rest": 3}, "shares_within_0.3_eV_of_the_conduction_band_bottom_percent": {"S 3p": 35, "Ge 4s": 21, "Cu 3d": 9, "Ge 4p": 6, "the rest": 29}, "shares_of_the_highest_filled_state_percent": {"S 3p": 49, "Cu 3d": 47, "Ge 4p": 2, "the rest": 2}, "shares_of_the_lowest_empty_state_percent": {"S 3p": 26, "Ge 4s": 24, "Ge 4p": 5, "Cu 3d": 4, "the rest": 40}}, "structure": {"cell": {"a": 7.46, "b": 22.419, "c": 10.493}, "sites": [["Cu", "8a", 0, 0, 0], ["Cu", "8a", 0, 0, 0.4964], ["Cu", "16b", 0.0048, 0.1687, 0.4957], ["Ge", "16b", 0.0166, 0.3321, 0.4968], ["S", "16b", 0.0001, 0.4159, 0.8758], ["S", "16b", -0.0018, 0.0827, 0.8687], ["S", "16b", 0.0027, 0.2474, 0.8731]], "relaxed_in": "r²SCAN", "starting_structure": "a calculated one from the Materials Project"}, "ground_state": {"method": "r²SCAN", "program": "our DFT code", "energy_above_hull_meV_per_atom": 12, "magnetic_order": "none"}, "notes_on_the_results": {"notes": ["Part of Ge 4p lies far down, among the s bands, which pull its lower mark down to −14.7 eV, and can pull its centre too, which comes out at −7.45 eV, so neither is given as a value."]}, "run_times": {"this_property": ["Our DFT code, r²SCAN single point with density of states (24 atoms, 5×5×5 k-mesh, 10×10×10 k-mesh for the density of states): 2.5 min on 16 vCPUs (AMD EPYC)."]}}